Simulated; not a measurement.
{"formula": "Al2O3", "space_group": "R3m", "property": "relaxed structure and formation energy", "method": {"name": "r²SCAN", "program": "dft", "known_error": "On oxides and halides in our tests, it missed measured formation enthalpies by 0.07 eV per atom and volumes by 1% on average. Its competing phases and elements may have used any of our builds. Put on one zero, their energies agreed within 0.13 meV per atom in nine of ten, but about one magnetic run in fifty ended in another state."}, "notes": ["A learned potential took the relaxation's first steps, and DFT finished it. No distortion of lower symmetry was looked for, except any that an order of spins or orbitals brings, so the crystal may be unstable against one.", "The hull is built from a list of measured and predicted phases of these elements, in the same method. Most of those were relaxed by a learned potential and then loosely by DFT, which in a few left the potential's cell as it was.", "A label such as Al1 counts that element's sites, in the structure's order.", "The formation energy is relative to fcc Al and O₂ molecules.", "The gap in r²SCAN is typically 20 to 30% too narrow, by our tests."], "structure": {"cell": {"a": 3.003, "c": 17.34}, "sites": [["Al", "3a", 0, 0, 0], ["Al", "3a", 0, 0, 0.5003], ["O", "3a", 0, 0, 0.1112], ["O", "3a", 0, 0, 0.6653], ["O", "3a", 0, 0, 0.8869]], "relaxed_in": "r²SCAN", "before_relaxation": {"source": "a calculated one from the Alexandria database", "space_group": "R3m", "cell": {"a": 3.035, "c": 17.497}, "sites": [["Al", "3a", 0, 0, 0], ["Al", "3a", 0, 0, 0.5002], ["O", "3a", 0, 0, 0.111], ["O", "3a", 0, 0, 0.6649], ["O", "3a", 0, 0, 0.8866]]}}, "values": {"formation_energy_eV_per_atom": -3.201, "energy_above_hull_meV_per_atom": 107, "cohesive_energy_eV_per_atom": 6.34, "band_gap_eV": 5.06, "gap_is_direct": true, "least_direct_gap_eV": 5.06, "density_g_per_cm3": 3.75, "volume_Å3_per_atom": 9.03, "magnetic_order": "none", "dimensions_of_bonding": 3, "is_polar": true, "nearest_neighbours_Å": {"Al–O": 1.73}, "neighbours": {"Al1": "5 O (3 at 1.73, 1 at 1.93 and 1 at 1.96 Å) [AlO₅ trigonal bipyramid]", "Al2": "6 O (3 at 1.96 and 3 at 1.99 Å) [AlO₆ octahedron, angles 81 to 100°]", "O1": "4 Al (1 at 1.93 and 3 at 1.99 Å)", "O2": "3 Al at 1.73 Å", "O3": "4 Al at 1.96 Å"}, "shortest_distances_of_other_pairs_Å": {"Al–Al": 3.0}, "lowest_mixture_of_other_formulas": [{"formula": "Al5O8", "space_group": "P6_3mc", "share_of_atoms": 0.975, "formation_energy_eV_per_atom": -3.071, "structure_is_from": "the Materials Project"}, {"formula": "Al", "share_of_atoms": 0.025}], "energy_above_that_mixture_meV_per_atom": -207}, "measured": ["Measured on Al2O3 (R-3c): band gap 9.0 eV.", "Measured on Al2O3 (sapphire, R-3c): band gap 9.0 eV (300 K).", "Measured on Al2O3 (α, R-3c): band gap 8.7 eV (single crystal).", "Measured on Al2O3 (R-3c): band gap 8.8 eV.", "Measured on Al2O3 (phase not stated): cohesive energy 6.386 eV per atom (heats of formation).", "Measured on Al2O3 (rhombohedral, R-3c): cohesive energy 6.38 eV per atom (atomization enthalpy at 298 K, thermochemical cycle).", "Measured on Al2O3 (phase not stated): cohesive energy 3076 kJ/mol (298 K, standard enthalpy of atomisation).", "Measured on Al2O3 (corundum, R-3c): density 4 g/cm³ (ruby).", "Measured on Al2O3 (phase not stated): density 3.98 g/cm³ (single crystal, whisker).", "Measured on Al2O3 (phase not stated): density 3.95 g/cm³ (fiber).", "Measured on Al2O3 (phase not stated): formation enthalpy -3.4613 eV/atom (298 K).", "Measured on Al2O3 (corundum, R-3c): formation enthalpy -1675.7 kJ/mol, or -3.4735 eV/atom (single crystal, 298.15 K, combustion calorimetry).", "Measured on Al2O3 (phase not stated): formation enthalpy -1676 kJ/mol (298.15 K).", "Measured on Al2O3 (R-3c): volume 8.47 Å³/atom (diffraction).", "Measured on Al2O3 (R-3c): volume 8.50 Å³/atom (diffraction)."], "notes_on_the_results": {"notes": ["Through its 5 O, Al1 shares corners with 12 Al (Al–O–Al 118 to 120°). Through its 6 O, Al2 shares edges with 6 Al, and corners with 6 Al (Al–O–Al 118 to 119°).", "The crystal lies 107 meV per atom above another structure of this formula, a measured one (COD 2300448) in space group R-3c. That structure has a formation energy of −3.308 eV per atom and 8.5 Å³ per atom, and is listed with 10 atoms in its primitive cell. On its own mesh of k-points, that structure's gap is 7.1 eV in r²SCAN.", "No moments survive from a start with parallel spins.", "The band gap is direct, at Γ."]}, "run_times": {"relaxation_and_ground_state": ["The learned potential PET-MAD, first guess at the structure, which DFT may not use (5 atoms): 15 s on 4 vCPUs (AMD EPYC).", "r²SCAN single point, 2 runs (5 atoms): 6 s (256 k-points, spin-polarised) and 10 s (864 k-points) on 4 vCPUs (Intel Xeon).", "r²SCAN relaxation (5 atoms, 256 k-points, 6 steps): 7 s on 4 vCPUs (Intel Xeon).", "r²SCAN single point with band energies, 2 runs (5 atoms, 256 k-points): 5 s (bands at 3 k-points) and 10 s (bands at 150 k-points) on 4 vCPUs (Intel Xeon).", "Together these used 3.5 vCPU-minutes."]}}